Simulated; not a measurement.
{"formula": "La8Te4SeS3", "space_group": "R-3m", "property": "electric field gradients and quadrupole couplings", "method": {"name": "r²SCAN+rVV10", "program": "dft", "known_error": "In our tests on 74 crystals, 83 quadrupole couplings of various elements lay typically 10% from the measured ones, and within 25% four times in five, though small ones can be far off."}, "notes": ["The gradients are for atoms at rest. Vzz is the tensor's principal value of largest size. A coupling is the size of eQVzz/h, for the isotope's tabulated quadrupole moment Q (Stone, IAEA, INDC(NDS)-0833, 2021). A site's number counts its element's sites in the structure's order.", "Spin–orbit coupling is left out, which can move the gradients at and beside Te. In our tests it moved some heavy elements' by next to nothing, and Bi's in Bi₂Se₃ by over half."], "caution": "Some of these results are doubtful; see the notes after them.", "values": {"sites": {"La1": {"Vzz_1e21_V_per_m2": 0.74, "asymmetry": 0.0, "Vzz_axis": "along c", "isotope": "139La", "quadrupole_coupling_size_MHz": 3.68, "highest_NQR_line_MHz": 0.79}, "La2": {"Vzz_1e21_V_per_m2": 1.08, "asymmetry": 0.86, "Vzz_axis": "at 54° to its shortest bond (to S)", "isotope": "139La", "quadrupole_coupling_size_MHz": 5.39, "highest_NQR_line_MHz": 1.06}, "Te1": {"Vzz_1e21_V_per_m2": 1.57, "asymmetry": 0.0}, "Te2": {"Vzz_1e21_V_per_m2": 2.41, "asymmetry": 0.51}, "Se": {"Vzz_1e21_V_per_m2": -0.6, "asymmetry": 0.0}, "S": {"Vzz_1e21_V_per_m2": -0.15, "asymmetry": 0.86, "isotope": "33S", "quadrupole_coupling_size_MHz": 0.248, "highest_NQR_line_MHz": 0.138}}}, "structure": {"cell": {"a": 8.683, "c": 21.847}, "sites": [["La", "6c", 0, 0, 0.2369], ["La", "18h", 0.1628, 0.8372, 0.0954], ["Te", "3a", 0, 0, 0], ["Te", "9e", 0.5, 0, 0], ["Se", "3b", 0, 0, 0.5], ["S", "9d", 0.5, 0, 0.5]], "relaxed_in": "r²SCAN+rVV10", "starting_structure": "a calculated one from the Alexandria database"}, "ground_state": {"method": "r²SCAN+rVV10", "program": "dft", "energy_above_hull_meV_per_atom": 4, "magnetic_order": "none"}, "notes_on_the_results": {"notes": ["At Te1, Te2, Se and S, a coarser mesh of k-points may change the gradient by up to a quarter, or by 0.04 × 10²¹ V/m² where it is small.", "Where the asymmetry is near 1, Vzz's sign and axis say little."]}, "run_times": {"this_property": ["r²SCAN+rVV10 single point with electric field gradients, 2 runs (16 atoms): 19 s (6×6×6 k-mesh) and 20 s (432 k-points) on 16 vCPUs (AMD EPYC)."]}}